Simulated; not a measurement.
{"formula": "RbLiMoO4", "space_group": "Cc", "property": "point defect", "of": {"defect": "N on O's site", "site": ["O", "4a", 0.236, 0.2118, 0.5693]}, "method": {"name": "r²SCAN supercell at one k-point, searched from several starting structures in PBEsol, corrected for its size, and set against HSE06's band edges", "program": "VASP 6.6.1, with our DFT code for the band edges and the permittivity, and pydefect 0.10.1 for the correction", "known_error": "Twenty-four acceptors' levels were 0.26 eV from measured ones on average, and mostly too deep; formation energies were 0.5 eV off for Schottky and Frenkel pairs, nearly all in halides, and a like calculation of neutral oxygen vacancies was 0.8 eV off."}, "notes": ["Only the nearest neighbours are listed, so longer bonds may be left out.", "The remaining notes are on the crystal's structure and ground state.", "In a wide-gap oxide of Ti, V, Nb, Ta, Mo or W, the gap in r²SCAN is typically 0 to 15% below the measured edge of absorption, by our tests."], "caution": "Some of these results are doubtful; see the notes after them.", "values": {"stable_charges": null, "transition_levels": null, "formation_energy_with_fermi_level_at_valence_band_top_eV": null, "formation_energy_with_fermi_level_in_mid_gap_eV": null}, "structure": {"cell": {"a": 9.717, "b": 5.668, "c": 10.034, "beta": 111.07}, "sites": [["Rb", "4a", 0, 0.2187, 0], ["Li", "4a", 0.1194, 0.2407, 0.3708], ["Mo", "4a", 0.2444, 0.2499, 0.7468], ["O", "4a", 0.1152, 0.0594, 0.7783], ["O", "4a", 0.2022, 0.4546, 0.2739], ["O", "4a", 0.236, 0.2118, 0.5693], ["O", "4a", 0.4243, 0.1851, 0.8661]], "relaxed_in": "r²SCAN", "starting_structure": "a calculated one from the Materials Project"}, "ground_state": {"method": "r²SCAN", "program": "our DFT code", "energy_above_hull_meV_per_atom": 0, "magnetic_order": "none"}, "notes_on_the_results": {"notes": ["Charges from +3 to −1 were calculated, in a supercell of 56 atoms whose images lie 11.2 Å apart. There, at one mean-value k-point, away from Γ, VASP relaxed 19 defect structures with PBEsol, and then, with r²SCAN, the best at each charge that the defect held. A relaxation stops, often at its first step in the second functional, once it is predicted to gain under 4 meV more in the first or 8 meV in the second, and that gain is counted. One that runs out of steps may have up to 50 meV left. The size correction (after Kumagai and Oba) uses a static permittivity of 4.9 to 5.7 by axis. Of three sites it is on the one that is lowest at a charge of −1, by 0.01 and 0.03 eV in PBEsol. Its other charges were started only there, and on another site its levels may differ. Of the four sites that O has, only three were calculated.", "The band edges are HSE06's, by our DFT code, 6.1 eV apart. Aligned by the mean electrostatic potential, HSE06's valence-band top lies 0.71 eV below r²SCAN's, and its conduction-band bottom 0.38 eV above r²SCAN's, whose gap is 5.04 eV with the supercell's settings. Unless it is said below, a deep level stays put while those edges move, so its depth changes by that edge's shift.", "The defect's levels aren't settled, since at a charge of +3 the whole cell rearranged. Started from the same rearrangement, the perfect supercell gains nothing that matters in PBEsol, so the rearrangement is the defect's own, and reaches too far for this cell.", "The study goes on without counting those runs of the defect, so none of the numbers below is settled. That leaves no calculated state at a charge of +3, though one there may be stable. It may lie far lower, so any formation energy below may be far too high, and any charge beyond those that were calculated is a guess. As the Fermi level rises through the gap, the defect's charge goes from +2 to +1, then 0, then −1. (+2/+1) lies 1.09 eV above the valence-band top and 5.05 eV below the conduction-band bottom. (+1/0) lies 1.68 eV above the valence-band top and 4.46 eV below the conduction-band bottom. (0/−1) lies 3.05 eV above the valence-band top and 3.09 eV below the conduction-band bottom. A missing state could only deepen the acceptor level.", "At a charge of −1, it has 1 Mo at 1.73 Å and 1 Li at 1.94 Å, where O had 1 Mo at 1.77 Å and 1 Li at 1.91 Å. At a charge of 0, with one unpaired electron and 66% of the atoms' spin on one N, it has 1 Mo at 1.82 Å and 1 Li at 2.01 Å, where O had 1 Mo at 1.77 Å and 1 Li at 1.91 Å. At a charge of +1, it has 1 O at 1.38 Å, 1 Mo at 1.87 Å and 1 Li at 1.94 Å, where O had 1 Mo at 1.77 Å and 1 Li at 1.91 Å, and lies 1.4 Å off the site, and one O atom has moved 1.2 Å towards the defect's site. At a charge of +2, with one unpaired electron and 58% of the atoms' spin on one N, it has 1 O at 1.33 Å and 1 Li at 2.00 Å, where O had 1 Mo at 1.77 Å and 1 Li at 1.91 Å (of which 1 Mo is now 2.05 Å away), and lies 1.3 Å off the site, and one O atom has moved 1.0 Å towards the defect's site.", "Formation energy, not settled: 3.08 eV with the Fermi level in mid-gap (0.34 eV at the valence-band top and 0.01 eV at the conduction-band bottom), under the conditions of growth that favour the defect most, with chemical potentials, counted from the elements at 0 K, of −1.03 eV for N and −3.08 eV for O, in equilibrium with N₂ gas at 1000 K and 1 bar, solid Rb₂MoO₄ from the Materials Project, solid Li₄MoO₅ and solid Li₅Mo₃O₈ from our own calculations.", "At a charge of 0 the defect can capture an electron from the conduction-band bottom, which frees 3.09 eV. Its luminescence isn't settled, since its levels aren't, so these numbers are only for information. The atoms then move, by 3.7 amu^½ Å in mass-weighted distance, and give 1.01 eV to phonons, so the emission peaks at 2.09 eV. Of that relaxation, 0.42 eV is the correction for the cell's size, mostly for the ions' polarisation beyond it. The motion and its forces are only those within the cell. By the forces that set off that motion, the phonons' mean energy is 77 meV, and so the Huang–Rhys factor is 13. That makes the band 0.65 eV wide at half its height in the cold, and 0.69 eV at 300 K. The two states' parabolas cross 1.1 eV up, which is the classical barrier to capture without light. Any error in HSE06's gap passes into these energies.", "At a charge of +3 at least one starting structure didn't settle, or rearranged the whole cell, and is left out.", "These further numbers aren't settled. A state at a charge of +3 isn't counted, since the whole cell rearranged. If it is counted, then by r²SCAN's own states, at +3, +2, +1, 0 and −1, (+3/+2) lies 0.30 eV above the valence-band top."]}, "run_times": {"this_property": ["Our DFT code, r²SCAN single point (14 atoms, 32 k-points): 12 s on 4 vCPUs (Intel Xeon).", "Our DFT code, HSE06 single point with band energies (14 atoms, 24 k-points, bands at 2 k-points): 59 s on 16 vCPUs (Intel Xeon).", "Our DFT code, r²SCAN single point with band energies (14 atoms, 75 k-points, bands at 4 k-points): 20 s on 4 vCPUs (Intel Xeon).", "Our DFT code, r²SCAN DFPT Γ-point phonons, permittivity and Born charges with their ground state (14 atoms, 32 k-points, further k-points of its own for the field's response): 32 s on 16 vCPUs (AMD EPYC).", "pydefect, finite-size charge corrections, 22 runs: 1 to 4 s each on 4 vCPUs, summing to 56 s.", "Its runs, timed or not, include those on the perfect crystal, and any on an element, but not those behind its hull of competing phases."]}}